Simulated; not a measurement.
{"material": "amorphous C₉₅H₅ at 3.457 g/cm³", "family": "covalent amorphous films", "design": {"base": "C", "second": "H", "second_percent": 5, "third": null, "third_percent": 0, "fourth": null, "fourth_percent": 0, "packing": 102}, "nominal_atomic_percent": {"C": 95.0, "H": 5.0}, "method": "One cell of this glass, which learned potentials quenched from the melt and DFT then relaxed. One cell's values scatter about the glass's. Springs hindered gas molecules from forming while it was hot, and where there is Si they also hinder any O from bonding to C or H. The density is an input. So fast a quench leaves far more dangling bonds than a real film has, and the composition may really crystallise or unmix. VASP then calculated the cells in r²SCAN+rVV10 at one k-point, without spin. A cell counts as relaxed if no force is over 0.15 eV/Å. A learned potential proposes how the ions follow a strain or a field, and directions in which it slides are pinned. That can leave one cell's modulus a fifth too high. The moduli are Voigt's averages, an upper bound. Neighbours are counted within 0.4 Å of the sum of their covalent radii but not across four-membered rings, and their means are over the atoms other than hydrogen. The mean bond length averages each kind of bond's median, and leaves out bonds to hydrogen. The formation energy is from the elements' crystals and molecules, whose runs had their own cutoff and k-meshes, with no correction. The electrons' responses are plain r²SCAN's. The spectrum is of independent electrons on a finer mesh, with the empty bands raised by HSE06's shift. The index is at 633 nm, from ε∞ in a finite field, with that spectrum's dispersion. A defect's absorption can pull a cell's index below √ε∞.", "check_against_measurements": {"summary": "Against measurements on deposited films, at their measured densities, this method's mean error, and its root-mean-square error in a change, were: Young's modulus 15% high and 31% (9 cases, and 4 with no value); index 31% high and 76% (10 cases, and 7 with no value); dielectric constant κ 4% low and 23% (13 cases, and 1 with no value). Over amorphous materials of all sorts, they were 1% high and 2% for 50 bond lengths, and 1% high and 13% for 53 coordination numbers. The index did no better than predicting no change. No formation energy or thermal conductivity was compared.", "properties": {"Young's modulus": {"bar": "missed, with an error in a change of 31%, against a bar of 22% and 143% for predicting no change", "least_change_taken_as_resolved": "37%"}, "dielectric constant κ": {"bar": "missed, with an error in a change of 23%, against a bar of 15% and 40% for predicting no change", "least_change_taken_as_resolved": "27%"}, "mean bond length": {"bar": "missed, with an error in a change of 2.7% among films, against a bar of 2% and 22% for predicting no change", "least_change_taken_as_resolved": "4%"}, "mean coordination number": {"bar": "missed, with an error in a change of 13% (15% among films), against a bar of 10% and 69% for predicting no change", "least_change_taken_as_resolved": "17%"}}, "failed": {"refractive index": "an error in a change of 76%, against a bar of 3.5% and 18% for predicting no change"}}, "atoms_in_the_cell": {"C": 100, "H": 6}, "density_g_per_cm3": 3.457, "youngs_modulus_gpa": 972.262, "mean_coordination": 3.88, "mean_bond_length_angstrom": 1.502, "formation_energy_ev_per_atom": 0.637, "pressure_gpa": 40.27, "bulk_modulus_gpa": 522.153, "shear_modulus_gpa": 408.629, "hse06_gap_between_levels_at_gamma_ev": 0.364, "failures": ["It gave no response to a field. Its Born charges missed their sum rule by over 0.1 e an atom, as a stalled run's can, and it is left out."], "structure_from_the_learned_potential": {"cubic_cell_side_angstrom": 8.339, "positions_angstrom": {"C": [[0.995, 6.452, 4.199], [4.653, 7.77, 2.472], [2.255, 6.01, 8.298], [3.771, 6.841, 4.52], [2.52, 1.204, 0.349], [6.192, 1.785, 6.878], [8.108, 2.561, 5.229], [5.468, 6.927, 7.334], [2.261, 2.96, 3.479], [1.722, 7.685, 1.57], [0.997, 2.34, 3.167], [1.373, 4.958, 7.752], [8.083, 8.095, 2.849], [0.289, 8.223, 1.436], [1.174, 2.617, 5.954], [5.579, 3.033, 6.658], [4.352, 7.798, 0.955], [7.194, 6.894, 2.884], [7.012, 2.991, 0.561], [3.121, 1.768, 1.629], [0.149, 1.685, 4.063], [8.01, 3.396, 7.912], [4.622, 7.942, 6.606], [5.379, 5.539, 2.481], [0.321, 8.281, 6.014], [1.154, 5.06, 1.95], [3.28, 3.161, 7.739], [1.594, 3.621, 1.356], [7.226, 6.303, 1.407], [4.58, 1.885, 1.115], [5.031, 0.793, 4.512], [4.627, 0.75, 3.086], [5.683, 6.854, 3.096], [1.95, 3.899, 5.661], [3.277, 1.715, 7.525], [8.174, 4.656, 3.739], [4.808, 6.538, 0.255], [5.237, 6.69, 4.498], [1.24, 5.071, 3.49], [4.682, 7.886, 5.19], [7.438, 4.256, 2.526], [0.881, 0.552, 4.782], [6.487, 0.938, 4.625], [7.411, 4.531, 7.216], [3.82, 5.372, 6.563], [1.971, 6.17, 1.444], [4.502, 3.305, 0.604], [1.44, 7.431, 6.539], [7.369, 0.98, 3.414], [2.744, 3.124, 2.095], [6.15, 4.273, 4.523], [0.574, 2.541, 1.844], [5.31, 1.897, 2.386], [5.785, 4.053, 0.36], [7.787, 7.284, 0.449], [7.518, 2.977, 1.95], [4.271, 2.025, 4.867], [6.933, 1.713, 5.677], [2.652, 8.109, 0.496], [4.948, 0.686, 0.278], [4.409, 3.093, 5.766], [1.644, 6.278, 5.609], [7.11, 1.486, 0.748], [0.933, 2.686, 7.494], [1.069, 7.881, 3.72], [0.234, 1.287, 0.958], [5.321, 5.546, 6.576], [7.306, 6.189, 5.439], [2.229, 4.217, 4.205], [5.827, 5.644, 1.057], [7.63, 3.949, 4.906], [4.286, 0.744, 7.296], [4.024, 5.157, 2.3], [1.98, 1.406, 5.296], [6.754, 1.713, 2.262], [1.147, 5.022, 6.248], [1.904, 3.617, 8.208], [8.086, 5.126, 1.439], [5.919, 5.641, 5.252], [3.981, 3.814, 1.943], [6.357, 0.786, 8.039], [6.815, 7.697, 7.548], [2.938, 1.883, 4.203], [3.351, 3.884, 6.402], [2.105, 7.331, 7.722], [7.864, 6.126, 4.059], [3.377, 7.165, 3.131], [7.463, 7.474, 6.178], [8.325, 4.77, 0.007], [6.076, 4.391, 3.019], [3.092, 6.164, 5.531], [2.288, 8.117, 2.898], [4.963, 3.387, 4.397], [3.653, 5.681, 8.049], [5.009, 3.28, 2.907], [3.137, 1.02, 2.964], [1.129, 1.414, 8.197], [5.961, 4.353, 7.264], [8.003, 4.925, 5.988], [3.108, 6.052, 2.307]], "H": [[3.222, 4.65, 4.162], [1.019, 0.582, 7.58], [0.077, 0.776, 6.627], [2.557, 0.895, 6.039], [3.791, 4.76, 0.19], [0.205, 6.775, 8.235]]}}, "structure_relaxed_by_dft": {"cubic_cell_side_angstrom": 8.339, "positions_angstrom": {"C": [[0.988, 6.46, 4.195], [4.63, 7.755, 2.469], [2.272, 6.012, 8.264], [3.717, 6.603, 4.422], [2.548, 1.195, 0.32], [5.911, 1.638, 7.021], [8.085, 2.601, 5.288], [5.478, 6.885, 7.349], [2.238, 2.943, 3.478], [1.716, 7.686, 1.552], [0.971, 2.343, 3.191], [1.375, 4.96, 7.742], [8.077, 8.106, 2.865], [0.285, 8.226, 1.428], [1.178, 2.632, 5.977], [5.696, 2.995, 6.486], [4.323, 7.778, 0.944], [7.181, 6.903, 2.866], [7.01, 2.99, 0.561], [3.12, 1.752, 1.633], [0.122, 1.709, 4.125], [8.02, 3.395, 7.908], [4.659, 7.907, 6.61], [5.371, 5.534, 2.466], [0.319, 8.327, 6.004], [1.156, 5.061, 1.936], [3.311, 3.168, 7.752], [1.584, 3.617, 1.367], [7.216, 6.307, 1.392], [4.58, 1.86, 1.134], [5.012, 0.775, 4.535], [4.62, 0.736, 3.099], [5.673, 6.85, 3.086], [1.948, 3.901, 5.666], [3.324, 1.7, 7.519], [8.18, 4.668, 3.725], [4.81, 6.507, 0.253], [5.182, 6.691, 4.5], [1.25, 5.085, 3.479], [4.891, 7.897, 5.294], [7.439, 4.269, 2.517], [0.916, 0.572, 4.795], [6.483, 0.88, 4.754], [7.428, 4.54, 7.21], [3.83, 5.364, 6.56], [1.962, 6.17, 1.404], [4.488, 3.272, 0.573], [1.395, 7.437, 6.545], [7.358, 0.98, 3.479], [2.741, 3.109, 2.098], [6.162, 4.282, 4.504], [0.558, 2.544, 1.859], [5.309, 1.898, 2.408], [5.789, 4.017, 0.319], [7.794, 7.282, 0.412], [7.521, 2.984, 1.965], [4.275, 2.029, 4.846], [6.722, 1.944, 5.786], [2.672, 8.111, 0.487], [4.951, 0.652, 0.332], [4.404, 3.125, 5.734], [1.614, 6.283, 5.611], [7.123, 1.489, 0.793], [0.95, 2.688, 7.507], [1.07, 7.891, 3.72], [0.248, 1.289, 0.97], [5.331, 5.523, 6.561], [7.284, 6.225, 5.397], [2.218, 4.196, 4.203], [5.825, 5.623, 1.038], [7.643, 3.987, 4.899], [4.539, 0.89, 7.235], [4.013, 5.15, 2.258], [1.996, 1.423, 5.324], [6.755, 1.728, 2.307], [1.143, 5.026, 6.248], [1.91, 3.614, 8.208], [8.082, 5.131, 1.438], [5.914, 5.646, 5.226], [3.982, 3.8, 1.907], [6.364, 0.751, 8.145], [6.806, 7.692, 7.545], [2.93, 1.868, 4.206], [3.363, 3.889, 6.408], [2.145, 7.346, 7.672], [7.859, 6.137, 4.032], [3.368, 7.137, 3.107], [7.362, 7.624, 6.044], [8.321, 4.777, 0.01], [6.072, 4.392, 3.003], [3.072, 6.137, 5.475], [2.281, 8.103, 2.886], [4.963, 3.374, 4.384], [3.659, 5.667, 8.031], [4.993, 3.296, 2.894], [3.129, 1.0, 2.97], [1.139, 1.415, 8.208], [5.998, 4.321, 7.213], [8.003, 4.969, 5.984], [3.101, 6.044, 2.239]], "H": [[3.222, 4.56, 4.129], [1.008, 0.576, 7.604], [0.068, 0.836, 6.599], [2.584, 0.946, 6.117], [3.792, 4.754, 0.171], [0.221, 6.768, 8.217]]}}, "run_times": ["melt and quenches on learned NEPs in LAMMPS, and an anneal on PET-MAD-S 1.6, 6 runs (101 to 106 atoms): 7,143 to 7,584 s each on 4 vCPUs (AMD EPYC).", "r²SCAN+rVV10 relaxation in VASP, 6 runs (101 to 106 atoms): 232 to 1,018 s each on 16 vCPUs (AMD EPYC, Intel Xeon).", "r²SCAN response to a field in VASP (106 atoms): 2,094 s on 16 vCPUs (AMD EPYC).", "a step, with no result: 1,890 s on 16 vCPUs (Intel Xeon).", "r²SCAN+rVV10 elastic constants in VASP, 5 runs (101 to 106 atoms): 493 to 1,128 s each on 16 vCPUs (AMD EPYC, Intel Xeon).", "HSE06 levels in VASP, 4 runs (101 to 106 atoms): 135 to 406 s each on 16 vCPUs (AMD EPYC, Intel Xeon).", "r²SCAN optical spectrum in VASP, 4 runs (101 to 106 atoms): 332 to 709 s each on 16 vCPUs (AMD EPYC, Intel Xeon).", "r²SCAN response to a field in VASP, with no result, 3 runs: 28 to 1,668 s each on 16 vCPUs (AMD EPYC, Intel Xeon).", "r²SCAN+rVV10 elastic constants in VASP, with no result: 336 s on 16 vCPUs (AMD EPYC)."]}